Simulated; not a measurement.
{"formula": "Mg3ZnV8O16", "space_group": "C2", "property": "band gap", "method": {"name": "HSE06, without phonons or spin–orbit coupling", "program": "dft", "known_error": "In our tests on seven magnetic oxides of Ti or V, HSE06's gap was 0.9 to 2.2 eV wider than the measured one."}, "notes": ["Excitations within a partly filled d shell can absorb light far below this gap.", "The remaining notes are on the crystal's structure and ground state.", "r²SCAN+U can choose the wrong magnetic order, or give one to a crystal that really has none.", "With a U, an order of the d orbitals can distort a crystal far more than it really does."], "structure": {"cell": {"a": 8.468, "b": 8.34, "c": 8.468, "beta": 90}, "sites": [["Mg", "2a", 0, 0, 0], ["Mg", "4c", 0.2499, 0.2499, 0.749], ["Zn", "2b", 0, 0.4998, 0.5], ["V", "4c", 0.124, 0.1249, 0.3745], ["V", "4c", 0.1238, 0.3755, 0.1258], ["V", "4c", 0.1241, 0.625, 0.874], ["V", "4c", 0.1239, 0.8753, 0.6252], ["O", "4c", 0.1115, 0.8857, 0.3807], ["O", "4c", 0.1118, 0.3854, 0.8806], ["O", "4c", 0.1196, 0.1146, 0.611], ["O", "4c", 0.12, 0.615, 0.1111], ["O", "4c", 0.1307, 0.1357, 0.1385], ["O", "4c", 0.1308, 0.6353, 0.6381], ["O", "4c", 0.1389, 0.3649, 0.3702], ["O", "4c", 0.1388, 0.8648, 0.8693]], "relaxed_in": "r²SCAN+U (U = 1 eV on V)", "starting_structure": "a guess, made by putting other elements into another crystal's structure, and relaxing or resizing it with learned potentials"}, "values": {"band_gap_eV": 2.79, "gap_type": null, "least_direct_gap_eV": null, "sizes_of_the_largest_moments_within_atomic_spheres_μB": {"V": 1.52}}, "ground_state": {"method": "r²SCAN+U", "program": "dft", "energy_above_hull_meV_per_atom": 0, "band_gap_eV": 1.41, "magnetic_order": "antiferromagnetic"}, "notes_on_the_results": {"notes": ["Whether the gap is direct is left open, since the calculated cell, of 56 atoms, is nearly 4 copies of a smaller one, whose bands it folds together.", "The remaining notes are on the crystal's structure and ground state.", "The crystal's structure is within 0.1 Å of space group C222.", "The crystal's relaxation began in space group P-4m2 with 28 atoms in the primitive cell, and didn't keep that symmetry."]}, "run_times": {"this_property": ["HSE06 single point with band energies (56 atoms, 16 k-points, bands at 6 k-points, spin-polarised): 4.6 min on 32 vCPUs (AMD EPYC)."]}}